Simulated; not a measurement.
{"formula": "NdOs4B4", "space_group": "P4_2/n", "property": "Bader charges", "method": {"name": "r²SCAN, with Bader's analysis of the density", "program": "our DFT code", "known_error": "In our tests on ten compounds of lanthanides with 4f in the core, our DFT code's charge on the lanthanide was 0.03 to 0.08 e higher than VASP's, and no other element's differed by more."}, "notes": ["A Bader charge is not an oxidation state: in a salt it's usually smaller, and in an alloy it also counts how the atoms share the space.", "Our own script averages the atoms' charges, and gives any maximum of the density on a bond between two like atoms of a non-metal or metalloid to those atoms.", "Electrons between the atoms, as in an electride, count as an atom's unless the density has a maximum there.", "The values leave out spin–orbit coupling.", "The remaining notes are on the crystal's structure and ground state.", "Nd is calculated as trivalent, with its 4f electrons held in the core, so their moment and levels are left out. Its PAW file is pslibrary's, regenerated with an added f projector that was set by agreement with VASP.", "The ground state's values with spin–orbit coupling are our DFT code's without it, plus the changes that VASP finds in r²SCAN, since our DFT code can't add it with our PAW files that hold 4f electrons in the core."], "structure": {"origin_choice": 2, "cell": {"a": 7.593, "c": 3.988}, "sites": [["Nd", "2a", 0.25, 0.25, 0.25], ["Os", "8g", 0.1043, 0.6439, 0.1387], ["B", "8g", 0.0313, 0.9143, 0.1401]], "relaxed_in": "r²SCAN", "starting_structure": "a measured one from the Crystallography Open Database"}, "values": {"mean_charges_e": {"Nd": 1.71, "Os": -0.25, "B": -0.17}, "mean_basin_volumes_Å3": {"Nd": 17.9, "Os": 16.4, "B": 7.9}}, "ground_state": {"method": "r²SCAN", "program": "our DFT code", "energy_above_hull_meV_per_atom": 0, "magnetic_order_without_4f_moments": "none"}, "run_times": {"this_property": ["Our DFT code, r²SCAN single point with Bader charges (18 atoms, 400 k-points): 28 s on 16 vCPUs (AMD EPYC)."]}}